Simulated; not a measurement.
{"formula": "NbAuZn2", "space_group": "P4/mmm", "property": "Mössbauer parameters", "of": {"nucleus": "197Au"}, "method": {"name": "r²SCAN", "program": "dft", "known_error": "Those of linear gold(I) were 11 to 38% too small, and those of square-planar gold(III) up to 1.9 mm/s off, most of all where the measured one is near zero."}, "notes": ["Spin–orbit coupling is left out, which can move the gradients at and beside Au. In our tests it moved some heavy elements' by next to nothing, and Bi's in Bi₂Se₃ by over half."], "values": {"sites": {"Au": {"isomer_shift_mm_per_s": null, "quadrupole_splitting_mm_per_s": 0.72, "Vzz_1e21_V_per_m2": 6.75, "asymmetry": 0, "Vzz_axis": "along c"}}}, "structure": {"cell": {"a": 2.889, "c": 7.559}, "sites": [["Nb", "1a", 0, 0, 0], ["Au", "1b", 0, 0, 0.5], ["Zn", "2h", 0.5, 0.5, 0.2583]], "relaxed_in": "r²SCAN", "starting_structure": "a calculated one from the Alexandria database"}, "ground_state": {"method": "r²SCAN", "program": "dft", "energy_above_hull_meV_per_atom": 58, "magnetic_order": "none"}, "notes_on_the_results": {"notes": ["The parameters are for atoms at rest. Velocities are for the γ ray of 77.3 keV. The splitting has the sign of eQVzz, for the ground level's tabulated quadrupole moment Q of +547 mb (Stone, IAEA, INDC(NDS)-0833, 2021).", "At Au the isomer shift comes out as +1.52 mm/s.", "By Löwdin's projections in the DFT code, Au's d orbitals hold 9.78 electrons, and dxy + dx²−y² − (dxz + dyz)/2 − dz² is 0.00, with z along the axis of Vzz. These counts move charge from anions to cations, so they compare only between sites with like neighbours, and to about 0.03 electron. A positive imbalance makes Vzz more positive, but uneven p orbitals, which aren't counted, often outweigh it.", "The isomer shift is against a source in Pt, from the density at the nucleus by a straight line that is fitted to the measured shifts of 12 sites. It misses those by nearly a fifth of their range, so the shift isn't given as a value."]}, "run_times": {"this_property": ["r²SCAN single point with electric field gradients (4 atoms, 15,680 k-points): 56 s on 4 vCPUs (Intel Xeon).", "r²SCAN single point with electric field gradients on a coarser k-mesh as a check (4 atoms, 6,174 k-points): 16 s on 4 vCPUs (Intel Xeon).", "r²SCAN single point (4 atoms, 3,380 k-points): 26 s on 4 vCPUs (Intel Xeon).", "Together these used 6.5 vCPU-minutes."]}}